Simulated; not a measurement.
{"formula": "La2Pt3", "space_group": "Immm", "property": "plasma frequency and Fermi velocity", "method": {"name": "r²SCAN", "program": "The DFT code and BoltzTraP2 26.3.1", "known_error": "In our tests on 28 metals, its plasma frequencies missed the measured ones by 13% in the median and were mostly too high, most of all in the magnets Fe and FeSn, at 1.7 and 2.6 times the measured."}, "notes": ["BoltzTraP2 interpolated the bands from 283 irreducible k-points. The sums over the Fermi surface are at 300 K, without spin–orbit coupling. The plasma frequency is Drude's, unscreened. All electrons are taken to have one mean free path λ, which isn't calculated. Correlations that make electrons heavier are left out."], "structure": {"cell": {"a": 4.18, "b": 6.778, "c": 8.126}, "sites": [["La", "4i", 0, 0, 0.2739], ["Pt", "2b", 0, 0.5, 0.5], ["Pt", "4g", 0, 0.2983, 0]], "relaxed_in": "r²SCAN", "starting_structure": "a calculated one from the Alexandria database"}, "values": {"plasma_frequency_eV": 4.24, "rms_fermi_velocity_1e5_m_per_s": 5.47, "resistivity_times_mean_free_path_1e-16_ohm_m2": 16.0, "lowest_plasma_frequency_eV": 3.57, "highest_plasma_frequency_eV": 4.73, "resistivity_times_mean_free_path_along_best_axis_1e-16_ohm_m2": 13.0, "resistivity_times_mean_free_path_along_worst_axis_1e-16_ohm_m2": 24.6}, "ground_state": {"method": "r²SCAN", "program": "dft", "energy_above_hull_meV_per_atom": 37, "magnetic_order": "none"}, "notes_on_the_results": {"notes": ["The plasma frequency is 4.73 eV along b, 4.35 along a and 3.57 along c, with a root mean square of 4.24. On their own k-mesh, these sums have 0.53 states per eV and atom at the Fermi level.", "The resistivity times λ is 13.0 × 10⁻¹⁶ Ω m² along b, 14.2 along a and 24.6 along c, with a harmonic mean of 16.0."]}, "run_times": {"this_property": ["r²SCAN single point with band energies, 3 runs (5 atoms, 360 k-points): from 21 s (bands at 120 k-points) to 30 s (bands at 320 k-points) on 4 vCPUs (AMD EPYC), summing to 80 s.", "BoltzTraP2, band interpolation and Boltzmann transport, 2 runs (5 atoms, 3 bands): 4 s (120 irreducible k-points) and 5 s (283 irreducible k-points) on 4 vCPUs (AMD EPYC).", "Together these used 5.9 vCPU-minutes."]}}